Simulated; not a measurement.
{"formula": "CsPrS2", "space_group": "R-3m", "property": "self-trapping of a carrier as a small polaron", "of": {"carrier": "electron"}, "method": {"name": "r²SCAN+rVV10 supercell at one k-point, searched from several distortions in PBEsol, with the carrier's self-interaction avoided by taking its energy from an orbital of the distorted, neutral cell and its forces from a run with a twentieth of it", "program": "VASP 6.6.1, with our DFT code for the permittivities", "known_error": "In 34 cases in oxides and halides, of which only three were free holes, it agreed with measurement on whether a carrier traps itself."}, "notes": ["A starting distortion around a single atom was calculated for Pr, and for no other element. The 4f shell of Pr is frozen, so the electron can't go into it here. If it does in the real crystal, it is trapped more deeply.", "The remaining notes are on the crystal's structure and ground state.", "Pr is calculated as trivalent, with its 4f electrons held in the core, so their moment and levels are left out. Its PAW file is pslibrary's, regenerated with an added f projector that was set by agreement with VASP.", "The gap in r²SCAN+rVV10 is usually too narrow, but the 4f levels that are left out, above all Pr's and Tb's, can really lie inside a wide gap, and make the real one narrower still."], "caution": "Some of these results are doubtful; see the notes after them.", "values": {"trapping_energy_eV": 0.0}, "structure": {"cell": {"a": 4.242, "c": 24.194}, "sites": [["Cs", "3a", 0, 0, 0], ["Pr", "3b", 0, 0, 0.5], ["S", "6c", 0, 0, 0.23]], "relaxed_in": "r²SCAN+rVV10", "starting_structure": "a calculated one from the Materials Project"}, "ground_state": {"method": "r²SCAN+rVV10", "program": "our DFT code", "energy_above_hull_meV_per_atom": 0, "magnetic_order_without_4f_moments": "none"}, "notes_on_the_results": {"notes": ["The supercell has 48 atoms, and its images lie 12.0 Å apart. In that cell, at one mean-value k-point, away from Γ, VASP relaxed two starting distortions with PBEsol, in which none bound the electron, and then the likeliest of them with r²SCAN+rVV10. In r²SCAN+rVV10, at that k-point, the undistorted cell's lowest empty orbital is 78% on Pr, 12% on S and 10% on Cs, counting only what lies within spheres about the atoms, which would miss much of it if it is s-like.", "No self-trapped electron was found. From the likeliest starting structure it spread too far to count as localised in both functionals, even when the forces that it exerts on the atoms were artificially increased. So the trapping energy is given as 0. A large polaron, wider than the cell, isn't ruled out.", "Another form of this crystal is 3 meV per atom lower, so this one may be unstable to a distortion that this supercell can't hold."]}, "run_times": {"this_property": ["Our DFT code, r²SCAN single point, 2 runs (4 atoms): 6 s (81 k-points) and 9 s (392 k-points) on 4 vCPUs (Intel Xeon).", "Our DFT code, r²SCAN single point with band energies, 2 runs (4 atoms, 81 k-points): 6 s (bands at 50 k-points) and 6 s (bands at 8 k-points) on 4 vCPUs (Intel Xeon).", "Our DFT code, r²SCAN DFPT Γ-point phonons, permittivity and Born charges with their ground state (4 atoms, 196 k-points, 256-point k-mesh for the field's response in a reduced basis, 672-point k-mesh for the sum of the electric susceptibility): 1.8 min on 16 vCPUs (Intel Xeon)."]}}